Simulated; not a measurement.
{"formula": "Cs2PdF5", "space_group": "P4/mmm", "property": "refractive index and optical absorption", "method": {"name": "r²SCAN by independent particles, moved to HSE06's gap, without excitons, local fields, phonons or spin–orbit coupling", "program": "dft", "known_error": "We have no test on magnets, and in our tests on 54 other crystals with direct gaps over 1.2 eV, it missed the refractive index measured below the gap by 3% on average."}, "notes": ["The onsets share the error of HSE06's gap. In our one test on a magnet of a 4d or 5d metal HSE06's gap was about 2 eV wider than the measured one, and in 44 magnetic insulators of 3d metals it missed by 0.7 eV on average.", "The remaining notes are on the crystal's structure and ground state.", "r²SCAN can choose the wrong magnetic order, or give one to a crystal that really has none."], "caution": "Some of these results are doubtful; see the notes after them.", "structure": {"cell": {"a": 6.396, "c": 4.312}, "sites": [["Cs", "2e", 0, 0.5, 0.5], ["Pd", "1a", 0, 0, 0], ["F", "1b", 0, 0, 0.5], ["F", "4j", 0.217, 0.217, 0]], "relaxed_in": "r²SCAN", "starting_structure": "a calculated one from the Alexandria database"}, "values": {"refractive_index_at_long_wavelengths": 1.75, "electronic_permittivity": 3.12, "refractive_index_at_589_nm": 1.9, "refractive_index_at_589_nm_by_polarisation": {"across c": 1.58, "along c": 2.56}, "birefringence_at_long_wavelengths": 0.564, "birefringence_at_589_nm": 0.978, "abbe_number": 4.1, "onset_of_direct_absorption_at_1_per_μm_eV": 3.01, "onset_above_band_gap_eV": 0.01, "onset_of_direct_absorption_at_10_per_μm_eV": 3.01, "direct_absorption_at_589_nm_per_μm": 0, "efficiency_of_an_ideal_solar_cell_0.5_μm_thick_by_direct_absorption_percent": 4.4}, "ground_state": {"method": "r²SCAN", "program": "dft", "energy_above_hull_meV_per_atom": 0, "magnetic_order": "antiferromagnetic"}, "notes_on_the_results": {"notes": ["Every transition is moved up by 1.80 eV, which makes the least direct gap 3.01 eV, as in HSE06. That is also its band gap.", "The transition across r²SCAN's least direct gap is allowed: its Kane energy 2|p|²/m is 2.04 eV, as a mean over polarisations (0.00 across c and 6.1 along c).", "Some polarisation reaches 1 per μm at 3.01 eV, and each has done so by 6.11 eV. But they don't all reach it at once until 6.45 eV. By axis, it is first reached at 6.11 eV across c and 3.01 eV along c.", "Up to 10 eV, the mean ε₂, smoothed by 0.1 eV, has peaks of 10 at 3.1 eV, 1.2 at 6.7 eV, 4.6 at 7.4 eV and 4.5 at 7.8 eV.", "The mean indices, the absorption, its onsets and the efficiency are from n and k averaged over the three principal polarisations, whose permittivities are the eigenvalues of the complex tensor. The electronic permittivity is the mean of those eigenvalues in the static limit, and so needn't be the mean index squared.", "Sunlight (AM1.5G) offers 1.8 mA/cm² above the band gap of 3.01 eV, of which a film 500 nm thick on a mirror, with no reflection at its front, absorbs 1.8. With only the radiative loss of a perfect absorber with that gap, a film's efficiency would be 4.4%. That is as uncertain as the absorption near the edge.", "At photon energies where a polarisation has a negative ε₁ and an ε₂ under 0.05, it reflects light and hardly absorbs it, so its k counts as zero in the absorption, the onsets and the efficiency.", "The shift exceeds the gap that it corrects, so the strength of the absorption near the edge is uncertain. Where that absorption is strong, the index is uncertain too, even at long wavelengths. In a magnet one shift for all transitions is crude, and those within an ion's own shell, which colour many such crystals, are missing.", "The remaining notes are on the crystal's structure and ground state.", "Without a U, the gap in r²SCAN of a compound with moments on an open d shell can be several times too narrow."]}, "run_times": {"this_property": ["HSE06 single point with band energies (16 atoms, 3×3×3 k-mesh, bands at 5 k-points, spin-polarised): 43 s on 16 vCPUs (Intel Xeon).", "r²SCAN single point with independent-particle optics (16 atoms, 5×5×5 k-mesh, 148 bands, k·p interpolation between the k-points, spin-polarised): 3.5 min on 4 vCPUs (Intel Xeon).", "r²SCAN single point with independent-particle optics (16 atoms, 5×5×5 k-mesh, 1 k-point for the optics, 34 empty bands, spin-polarised): 26 s on 16 vCPUs (Intel Xeon).", "Together these used 32 vCPU-minutes."]}}